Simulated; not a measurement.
{"formula": "Cs2KCa2Br7", "space_group": "I4/mmm", "property": "spin–orbit splittings at the band edges", "method": {"name": "r²SCAN with spin–orbit coupling", "program": "dft", "known_error": "In our tests on 11 semiconductors with no atom heavier than tellurium, r²SCAN's split-off energies were typically 5% under the measured ones (in Carrier and Wei, arXiv:cond-mat/0403409), while its gaps are usually too narrow, and its spin splittings have had only one test against measurement (Sakano et al., arXiv:1205.3005)."}, "notes": ["The bands, and so the gap, were made self-consistent with spin–orbit coupling, with no atom moved.", "The crystal has an inversion, which with time reversal keeps every level twofold, so no band's spins are split.", "Coordinates of k are in the reciprocal axes of the conventional cell.", "The remaining notes are on the crystal's structure and ground state.", "The gap of a halide in r²SCAN+rVV10 is typically 25 to 35% too narrow, by our tests."], "structure": {"cell": {"a": 5.615, "c": 28.879}, "sites": [["Cs", "4e", 0, 0, 0.1805], ["K", "2a", 0, 0, 0], ["Ca", "4e", 0, 0, 0.4016], ["Br", "2b", 0, 0, 0.5], ["Br", "4e", 0, 0, 0.3035], ["Br", "8g", 0, 0.5, 0.0924]], "relaxed_in": "r²SCAN+rVV10", "starting_structure": "a calculated one from the Alexandria database"}, "values": {"r²SCAN_gap_without_the_coupling_eV": 4.94, "r²SCAN_gap_with_the_coupling_eV": 4.86, "valence_top_at": "zone-boundary point k = (0.5, 0.5, 0)", "conduction_bottom_at": "Γ", "valence_spin_splitting_meV": 0, "valence_spin_splitting_coefficient_α_eV_Å": 0, "conduction_spin_splitting_meV": 0, "conduction_spin_splitting_coefficient_α_eV_Å": 0}, "ground_state": {"method": "r²SCAN+rVV10", "program": "dft", "energy_above_hull_meV_per_atom": 43, "magnetic_order": "none"}, "notes_on_the_results": {"notes": ["Without the coupling, neither edge is a threefold level that lies clear of the other bands, so no split-off energy is given."]}, "run_times": {"this_property": ["r²SCAN single point, 2 runs (12 atoms): 10 s (25 k-points) and 18 s (100 k-points) on 4 vCPUs (Intel Xeon).", "r²SCAN single point with band energies, 2 runs (12 atoms, 25 k-points): 23 s (bands at 20 k-points) and 24 s (bands at 30 k-points) on 4 vCPUs (Intel Xeon).", "r²SCAN+SOC single point with band energies (12 atoms, 25 k-points, with a search for the band edges over many further k-points): 23 s on 16 vCPUs (Intel Xeon).", "Together these used 11 vCPU-minutes."]}}